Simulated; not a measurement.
{"formula": "TlMnBr4", "space_group": "P-1", "property": "magnetic ordering temperature, exchange couplings and magnons", "method": {"name": "r²SCAN+U+rVV10 (U = 1.7 eV on Mn) fit to collinear orders' energies, with a classical Monte Carlo", "program": "The DFT code and UppASD 6.0.2", "known_error": "On oxides and fluorides with a U it was mostly too low, and came within a quarter of the measured ordering temperature for 7 of 9 in our first test but only 1 of 11 in a second, where it gave 0.1 to 2 times the measured one, and it was far too high for a ferromagnetic iodide."}, "notes": ["The couplings are from the energies of collinear orders, with the relaxed crystal held. 18 runs were made, in cells of up to 24 atoms. The k-meshes have 32 to 64 points.", "The Curie–Weiss temperature is much rougher than an ordering temperature, and can have the wrong sign where couplings compete.", "With the same couplings, quantum spins S would have mean-field and Curie–Weiss temperatures (S + 1)/S times as large as these classical ones.", "With a U the couplings and magnons may still be too strong. Classical spins order too low, which can hide that in the temperature.", "The values leave out spin–orbit coupling.", "The remaining notes are on the crystal's structure and ground state.", "In our tests on five chlorides and bromides, the gap in r²SCAN with a U was up to 1.5 eV too narrow.", "r²SCAN+U+rVV10 can choose the wrong magnetic order, or give one to a crystal that really has none."], "caution": "Some of these results are doubtful; see the notes after them.", "structure": {"cell": {"a": 3.959, "b": 6.2, "c": 8.161, "alpha": 110.97, "beta": 90.32, "gamma": 102.14}, "sites": [["Tl", "1a", 0, 0, 0], ["Mn", "1f", 0.5, 0, 0.5], ["Br", "2i", 0.1449, 0.2437, 0.4269], ["Br", "2i", 0.3988, 0.7151, 0.1904]], "relaxed_in": "r²SCAN+U+rVV10 (U = 1.7 eV on Mn)", "starting_structure": "a calculated one from the Alexandria database"}, "values": {"neel_temperature_K": null}, "ground_state": {"method": "r²SCAN+U+rVV10", "program": "dft", "energy_above_hull_meV_per_atom": 120, "magnetic_order": "antiferromagnetic"}, "notes_on_the_results": {"notes": ["The fit is too poor for any of the figures below to be given as a value. Such a misfit comes from couplings of more than two spins, from orbitals that are filled differently in different orders, or from longer couplings than could be fitted.", "They are fitted to E = −Σ J e·e over pairs of unit vectors, so a positive J favours parallel spins. There are 6 couplings, out to 8.2 Å, which take in those of longer bonds. Of the couplings, 5 are too small to tell from none, and taken as none. The fit misses the energies by 0.55 meV per spin, where those energies span 6.1 meV per spin. The spins are Mn 4.0 μB, by the orders' net moments.", "The chief couplings in meV, each with the first atom's number of such neighbours and how their spins lie: Mn–Mn −2.49 (2 at 3.96 Å, opposed).", "All of one atom's couplings add up to: Mn +4.98 meV. In such a sum each counts as positive where it favours this order. In the model, parallel spins lie 5.0 meV per spin above this order, with the structure held.", "In the model this order is stable against every small turn, so no spiral, canting or other order lies lower.", "In a classical Monte Carlo (UppASD) it orders at 0.61 K, against 19 K in mean field. Its couplings of over a twentieth of the strongest join the spins only into chains. The Monte Carlo's figure then rests on what little holds the order together, and on the shape of the sample that was simulated, so it isn't given as a value. Whether and where the real crystal orders would also depend on quantum fluctuations and on the anisotropy, which is left out. The Curie–Weiss temperature is −19 K for these classical spins.", "Magnons, by UppASD's linear spin-wave theory without anisotropy: their band is 2.5 meV wide, and long waves travel at 1.5 km/s in the fastest direction. The long waves' speed in the slowest direction couldn't be settled."]}, "run_times": {"this_property": ["r²SCAN+U+rVV10 single point, 18 runs (spin-polarised): from 7 s (12 atoms, 64 k-points) to 40 s (24 atoms, 32 k-points) on 16 vCPUs, summing to 5.6 min.", "UppASD, classical Heisenberg Monte Carlo temperature scan with the model's ground state and spin waves (2 spins and 2 couplings per cell, supercells of some thousands of spins): 20 s on 16 vCPUs (Intel Xeon).", "Together these used 95 vCPU-minutes."]}}